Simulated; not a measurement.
{"formula": "Mg2Mn(PO4)2", "space_group": "P2_1/c", "property": "surface energy and band edges", "of": {"face": "(0 1 1)", "termination": "O, with Mg at 0.90 Å, O at 1.08 Å, P at 1.27 Å and O at 1.59 Å beneath it as cut"}, "method": {"name": "r²SCAN+U (U = 1.7 eV on Mn) on a slab, with HSE06 for the band edges that are marked so", "program": "dft", "known_error": "Magnets with a gap are untested, and on ten faces of other crystals ionisation energies were on average 0.8 eV too low in r²SCAN and 0.4 eV off in HSE06, and up to 1.7 and 1.1 too low. No slab in those tests had a U."}, "notes": ["The slab was started in the crystal's magnetic order, and no other was tried at the face.", "The band edges are the crystal's own, and leave out the face's states in the gap.", "The moments are sizes, for each element's outermost atoms, however deep those lie. Each is within a sphere whose radius is about 0.4 of its atom's shortest bond, so a change in that bond at the face changes the value by that alone.", "The cut isn't flat, but goes round some atoms.", "The cut breaks 6.9 Mg–O (1.99 to 2.01 Å) and 3.4 Mn–O (2.18 Å) bonds per nm², for the two new faces together.", "With a U, the d or f electrons at a face may have several states, and no other was sought.", "The slab is bare and stoichiometric. A learned potential (PET-OMat) chose its cut and starting positions, from which r²SCAN+U relaxed it, with its middle held. A reconstruction may have been missed.", "The remaining notes are on the crystal's structure and ground state.", "In our tests on oxides of divalent Mn or Ni, the gap in r²SCAN with a U was mostly too narrow, by up to 1.8 eV.", "r²SCAN+U can choose the wrong magnetic order, or give one to a crystal that really has none."], "caution": "The crystal's structure or ground state is in some doubt; see the notes after the results.", "values": {"surface_energy_J_per_m2": 0.74, "ionisation_energy_eV": 6.6, "electron_affinity_eV": 2.5, "ionisation_energy_hse06_eV": 7.35, "electron_affinity_hse06_eV": 2.18, "gap_at_face_eV": 3.72, "filled_surface_states_above_valence_top_eV": 0.38, "tensile_surface_stress_averaged_over_directions_N_per_m": 0.4, "outer_atoms_move_out_from_slab_middle_A": {"O": -0.12}, "moment_within_spheres_of_topmost_atoms_μB": {"Mn": 4.18}, "their_moment_within_spheres_in_the_crystal_μB": {"Mn": 4.26}}, "structure": {"cell": {"a": 5.095, "b": 8.413, "c": 8.977, "beta": 121.08}, "sites": [["Mg", "4e", 0.0126, 0.1406, 0.6071], ["Mn", "2a", 0, 0, 0], ["P", "4e", 0.3298, 0.6986, 0.2973], ["O", "4e", 0.1704, 0.6372, 0.7379], ["O", "4e", 0.1783, 0.5791, 0.1449], ["O", "4e", 0.2714, 0.6524, 0.4435], ["O", "4e", 0.3277, 0.2067, 0.1371]], "relaxed_in": "r²SCAN+U (U = 1.7 eV on Mn)", "starting_structure": "a calculated one from the Materials Project", "slab": {"atoms": 78, "thickness_A": 17.0, "surface_cell": {"a": 5.1, "b": 11.41, "gamma": 87.7}}}, "ground_state": {"method": "r²SCAN+U", "program": "dft", "energy_above_hull_meV_per_atom": 4, "magnetic_order": "antiferromagnetic"}, "notes_on_the_results": {"notes": ["The remaining notes are on the crystal's structure and ground state.", "In rougher runs, whose k-points may differ, another magnetic order has nearly the lowest one's energy, and a gap in r²SCAN+U that is about 0.3 eV narrower."]}, "run_times": {"this_property": ["The learned potential PET-OMat, first guess at the structure, which DFT may not use (26 atoms): 13 s on 4 vCPUs (Intel Xeon).", "The learned potential PET-OMat, screening and relaxations of candidate slabs, 6 runs: from 7 s (at most 96 atoms) to 8.4 min (at most 96 atoms, 11 faces) on 16 vCPUs (AMD EPYC), summing to 25 min.", "r²SCAN+U relaxation in a fixed cell, 5 runs (spin-polarised, cell with vacuum): from 59 s (52 atoms, 8 k-points, 5 steps) to 6.4 min (208 atoms, 3 k-points, 9 steps) on 16 vCPUs (AMD EPYC), summing to 15 min.", "r²SCAN+U single point, 10 runs (spin-polarised): from 15 s (26 atoms, 40 k-points) to 4.8 min (208 atoms, 6 k-points, cell with vacuum) on 16 vCPUs (AMD EPYC), summing to 13 min.", "r²SCAN+U single point with band energies, 4 runs (spin-polarised): from 11 s (26 atoms, 20 k-points, bands at 1 k-point) to 9.7 min (208 atoms, 6 k-points, bands at 17 k-points, cell with vacuum) on 16 vCPUs (AMD EPYC), summing to 12 min.", "HSE06 single point with band energies (26 atoms, 20 k-points, bands at 1 k-point, spin-polarised): 47 s on 16 vCPUs (AMD EPYC).", "HSE06 single point (52 atoms, 6 k-points, spin-polarised, cell with vacuum): 45 min on 16 vCPUs (AMD EPYC).", "HSE06 single point (130 atoms, 2 k-points, spin-polarised, cell with vacuum): 77 min on 32 vCPUs (Intel Xeon).", "Together these used 71 vCPU-hours.", "These runs were for 3 cuts of its faces together."]}}